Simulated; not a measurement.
{"formula": "CdSiAsP", "space_group": "Cc", "property": "point defect", "of": {"defect": "O on As's site"}, "method": {"name": "r²SCAN supercell at one k-point, searched from several starting structures in PBEsol, corrected for its size, and set against HSE06's band edges", "program": "VASP 6.6.1, with our DFT code for the band edges and the permittivity, and pydefect 0.10.1 for the correction"}, "notes": ["Charges from +1 to −3 were calculated, in a supercell of 48 atoms whose images lie 10.6 Å apart. There, at one mean-value k-point, away from Γ, VASP relaxed 20 defect structures with PBEsol, and then, with r²SCAN, the best at each charge that the defect held. A relaxation stops, often at its first step in the second functional, once it is predicted to gain under 4 meV more in the first or 8 meV in the second, and that gain is counted. One that runs out of steps may have up to 50 meV left. The size correction (after Kumagai and Oba) uses a static permittivity of 12.5 to 13.2 by axis.", "O₂ is taken as no richer than at 1000 K and 1 bar, and all else is at 0 K.", "Only the nearest neighbours are listed, so longer bonds may be left out.", "The remaining notes are on the crystal's structure and ground state.", "The gap in r²SCAN is typically 20 to 30% too narrow, by our tests."], "values": {"host_band_gap_eV": 1.82, "stable_charges": [1, -1], "transition_levels": [{"charges": "+1/-1", "above_valence_band_eV": 1.18, "below_conduction_band_eV": 0.64}], "formation_energy_with_fermi_level_at_valence_band_top_eV": {"+1": 1.44, "0": 2.78, "-1": 3.81, "-2": 5.86, "-3": 7.67}, "formation_energy_with_fermi_level_in_mid_gap_eV": 2.35, "growth_for_these_energies": {"favours_the_defect": "most", "chemical_potentials_from_elements_at_0_K_eV": {"O": -4.53, "As": -0.39}, "in_equilibrium_with": ["elemental Si", "solid CdSiAs₂ from the Materials Project", "solid Cd₃As₂ from the Materials Project", "solid SiO₂ from the Materials Project"]}, "capture_of_a_carrier": {"charge_before": -1, "captures": "hole", "zero_phonon_line_eV": 1.02, "relaxation_energy_eV": 0.55, "mean_phonon_energy_meV": 23, "huang_rhys_factor": 23.9, "classical_barrier_to_nonradiative_capture_eV": 0.1, "emission_peak_if_radiative_eV": 0.48, "emission_width_at_300_K_eV": 0.41}}, "structure": {"cell": {"a": 8.217, "b": 8.213, "c": 6.694, "beta": 127.05}, "sites": [["Cd", "4a", 0, 0.1332, 0], ["Si", "4a", 0.0128, 0.38, 0.5], ["As", "4a", 0.1545, 0.1443, 0.7493], ["P", "4a", 0.1121, 0.3991, 0.251]], "relaxed_in": "r²SCAN", "starting_structure": "a calculated one from the Open Quantum Materials Database"}, "ground_state": {"method": "r²SCAN", "program": "our DFT code", "energy_above_hull_meV_per_atom": 3, "magnetic_order": "none"}, "notes_on_the_results": {"notes": ["Aligned by the mean electrostatic potential, HSE06's valence-band top lies 0.24 eV below r²SCAN's, and its conduction-band bottom 0.11 eV above r²SCAN's, whose gap is 1.46 eV with the supercell's settings. Unless it is said below, a deep level stays put while those edges move, so its depth changes by that edge's shift.", "The level (+1/−1) takes more than one electron at once (negative U), and there the charge 0 lies 0.16 eV higher.", "At a charge of +1, it has 2 Si at 1.71 Å, where As had 2 Si at 2.36 Å and 2 Cd at 2.65 Å (of which 2 Cd are now 3.52 to 3.67 Å away), and lies 0.8 Å off the site. At a charge of −1, it has 1 Si at 1.62 Å and 2 Cd at 2.30 to 2.37 Å, where As had 2 Si at 2.36 Å and 2 Cd at 2.65 Å (of which 1 Si is now 3.03 Å away), and lies 0.9 Å off the site, and one Cd atom has moved 0.8 Å towards the defect's site.", "At a charge of −3 it or the atoms near it can rearrange, but the best such structure that was found misses being stable by 0.23 eV where it comes nearest: it has 2 Si at 1.70 Å, where As had 2 Si at 2.36 Å and 2 Cd at 2.65 Å (of which 2 Cd are now 3.38 Å away), and lies 1.2 Å off the site, and 2 Si atoms have moved 1.1 to 1.2 Å towards the defect's site.", "These energies put the crystal 3 meV per atom above its competing phases of other formulas, which is within the functional's error, so it is taken as level with them, which narrows the chemical potentials' range or fixes them.", "At a charge of −1 the defect can capture a hole from the valence-band top, which frees 1.02 eV. The atoms then move, by 6.5 amu^½ Å in mass-weighted distance, and give 0.55 eV to phonons, so the emission peaks at 0.48 eV. Of that relaxation, 0.03 eV is the correction for the cell's size, mostly for the ions' polarisation beyond it. The motion and its forces are only those within the cell. By the forces that set off that motion, the phonons' mean energy is 23 meV, and so the Huang–Rhys factor is 24. That makes the band 0.26 eV wide at half its height in the cold, and 0.41 eV at 300 K. The two states' parabolas cross 0.10 eV up, which is the classical barrier to capture without light. Any error in HSE06's gap passes into these energies. This capture is at the level (0/−1), 1.02 eV above the valence-band top and 0.80 eV below the conduction-band bottom. That isn't among the levels above, since the state at a charge of 0 misses being stable by 0.16 eV where it comes nearest. In that state, with one unpaired electron and 47% of the atoms' spin on one Si, it has 1 Si at 1.64 Å and 2 Cd at 2.35 to 2.44 Å, where As had 2 Si at 2.36 Å and 2 Cd at 2.65 Å (of which 1 Si is now 3.10 Å away), and lies 0.7 Å off the site. Stiff modes rule the phonons' mean energy, so the Huang–Rhys factor is a lower bound. In our tests in GaN, this method's emission peaks were 0.15 to 0.9 eV too low."], "on_the_method": {"known_error": "Twenty donors' levels were 0.15 eV from measured ones on average, but the seven deeper than 0.1 eV were 0.4 off and the worst 1.4; formation energies were 0.5 eV off for Schottky and Frenkel pairs, nearly all in halides, and a like calculation of neutral oxygen vacancies was 0.8 eV off."}}, "run_times": {"this_property": ["Our DFT code, r²SCAN single point (8 atoms, 60 k-points): 10 s on 4 vCPUs (AMD EPYC).", "Our DFT code, HSE06 single point with band energies (8 atoms, 80 k-points, bands at 4 k-points): 86 s on 16 vCPUs (AMD EPYC).", "Our DFT code, r²SCAN single point with band energies (8 atoms, 5×5×5 k-mesh, bands at 4 k-points): 13 s on 4 vCPUs (AMD EPYC).", "Our DFT code, r²SCAN DFPT Γ-point phonons, permittivity and Born charges with their ground state (8 atoms, 128 k-points, further k-points of its own for the field's response): 90 s on 16 vCPUs (AMD EPYC).", "pydefect, finite-size charge corrections, 22 runs: 2 to 3 s each on 4 vCPUs (AMD EPYC), summing to 47 s.", "Its runs, timed or not, include those on the perfect crystal, and any on an element, but not those behind its hull of competing phases."]}}